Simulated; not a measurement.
{"formula": "Na3Pa3UN8", "space_group": "R-3m", "property": "Bader charges", "method": {"name": "r²SCAN, with Bader's analysis of the density", "program": "our DFT code", "known_error": "In our tests on over 100 crystals, our DFT code's and VASP's mean charges of an element differed by 0.01 e in the median, and by about 0.3 e at most, in perchlorates, where our DFT code's match a calculation with all the electrons."}, "notes": ["Sites are numbered by element in the order of the structure's list, and are given only where an element's atoms differ by 0.05 e or more.", "A Bader charge is not an oxidation state: in a salt it's usually smaller, and in an alloy it also counts how the atoms share the space.", "Our own script averages the atoms' charges, and gives any maximum of the density on a bond between two like atoms of a non-metal or metalloid to those atoms.", "The values leave out spin–orbit coupling.", "The remaining notes are on the crystal's structure and ground state.", "Few compounds of Pa have been made, so a missing competing phase is likelier than usual.", "One of its competing phases is an azide, and r²SCAN makes azides too stable beside N₂. So an azide can seem stable though the real one would release energy by giving off N₂.", "In our tests against measurement, r²SCAN bound U₂N₃ too strongly, by 0.12 to 0.15 eV per atom, though it had UN's formation energy right.", "The gap in r²SCAN is typically 20 to 30% too narrow, by our tests.", "With spin–orbit coupling a gap in r²SCAN is usually too narrow, so it needn't be nearer the real one than the gap without."], "values": {"mean_charges_e": {"Na": 0.85, "Pa": 2.54, "U": 2.45, "N": -1.58}, "charges_of_unlike_sites_e": {"N1": -1.67, "N2": -1.55}, "mean_basin_volumes_Å3": {"Na": 9.4, "Pa": 17.9, "U": 15.9, "N": 18.3}}, "structure": {"cell": {"a": 7.101, "c": 16.847}, "sites": [["Na", "9d", 0.5, 0, 0.5], ["Pa", "9e", 0.5, 0, 0], ["U", "3a", 0, 0, 0], ["N", "6c", 0, 0, 0.2718], ["N", "18h", 0.1598, 0.8402, 0.0577]], "relaxed_in": "r²SCAN", "starting_structure": "a calculated one from the Alexandria database"}, "ground_state": {"method": "r²SCAN", "program": "our DFT code", "energy_above_hull_meV_per_atom": 60, "magnetic_order": "none"}, "run_times": {"this_property": ["Our DFT code, r²SCAN single point with Bader charges (15 atoms, 196 k-points): 72 s on 4 vCPUs (Intel Xeon)."]}}